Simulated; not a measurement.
{"formula": "W", "space_group": "Im-3m", "property": "the elastic constants, and the bulk, shear and Young's moduli, in a hybrid", "method": {"name": "small strains in a hybrid, starting from the crystal as relaxed in r²SCANh", "program": "dft", "run_in": "r²SCANh", "as_run": ["The DFT code strained the relaxed crystal in r²SCANh. Its stresses are corrected for a coarse k-mesh by runs of r²SCAN. r²SCAN has next to no gap there, so that correction is rough. With unscreened exchange a metal's shear constants may be further off."], "in_general": "The crystal is strained slightly along each independent direction, in the hybrid that relaxed it and its own magnetic order. Each cell's atoms are relaxed on a coarse k-mesh, and r²SCAN's change of stress on a fine one corrects for that, except in a magnetic or correlated insulator, or where a strain nearly closes r²SCAN's gap. The moduli are Hill's means at 0 K. The DFT code relaxes the crystal and each strained cell's atoms, and gives the stresses. Our own scripts combine them and fit the constants."}, "caution": "Some of these results are doubtful; see the notes after them.", "values": {"bulk_modulus_in_GPa": 334, "shear_modulus_in_GPa": 178, "Young's_modulus_in_GPa": 453}, "structure": {"cell": {"a": 3.165}, "sites": [["W", "2a", 0, 0, 0]], "relaxed_in": "r²SCANh", "starting_structure": "a measured one from the Crystallography Open Database"}, "notes_on_the_results": {"notes": ["The DFT code strained the relaxed crystal in r²SCANh. Its stresses are corrected for a coarse k-mesh by runs of r²SCAN. r²SCAN has next to no gap there, so that correction is rough. With unscreened exchange a metal's shear constants may be further off.", "Elastic constants in GPa (atoms relaxed under strains of about 2%): C₁₁ = 588, C₁₂ = 207, C₄₄ = 170.", "A polycrystal, by Hill's mean: bulk modulus 334 GPa, shear modulus 178 GPa, Young's modulus 453 GPa, Poisson's ratio 0.27.", "With 4,096 k-points on the coarse mesh in place of 2,744, the bulk and shear moduli are 330 and 169 GPa, and single strains' stiffnesses move by up to 9%.", "Held at the hybrid's lattice and not its own, and with its atoms relaxed, r²SCAN gives a bulk modulus of 327 GPa and a shear modulus of 164 GPa."], "on_the_method": {"caveats": ["With 4,096 k-points on the coarse mesh in place of 2,744, the bulk and shear moduli are 330 and 169 GPa, and single strains' stiffnesses move by up to 9%."]}}, "run_times": {"this_calculation": ["r²SCAN relaxation in a fixed cell for the elastic constants (1 atom, 30×30×30 k-mesh, 1 step): 7 s on 4 vCPUs (Intel Xeon).", "r²SCAN relaxation in a fixed cell for the elastic constants, 2 runs (1 atom, 30×30×30 k-mesh, 1 step): 7 to 8 s each on 16 vCPUs.", "r²SCANh relaxation in a fixed cell for the elastic constants, 2 runs (1 atom, 14×14×14 k-mesh, 1 step): 62 to 64 s each on 16 vCPUs.", "r²SCAN single point for the elastic constants, 6 runs (1 atom): from 3 s (14×14×14 k-mesh) to 22 s (30×30×30 k-mesh) on 4 vCPUs, summing to 55 s.", "r²SCANh single point for the elastic constants, 2 runs (1 atom, 16×16×16 k-mesh): 77 to 81 s each on 16 vCPUs.", "Together these used 84 vCPU-minutes."]}}